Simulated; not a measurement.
{"formula": "LaAu4Sn6", "space_group": "I-42m", "property": "plasma frequency and Fermi velocity", "method": {"name": "r²SCAN", "program": "The DFT code and BoltzTraP2 26.3.1", "known_error": "In our tests on 28 metals, its plasma frequencies missed the measured ones by 13% in the median and were mostly too high, most of all in the magnets Fe and FeSn, at 1.7 and 2.6 times the measured."}, "notes": ["BoltzTraP2 interpolated the bands from 480 irreducible k-points. The sums over the Fermi surface are at 300 K, without spin–orbit coupling. The plasma frequency is Drude's, unscreened. All electrons are taken to have one mean free path λ, which isn't calculated. Correlations that make electrons heavier are left out.", "The remaining notes are on the crystal's structure and ground state.", "r²SCAN puts grey tin, the reference for Sn, about 0.1 eV per atom too far below white tin, the metal (against the real difference in Mehl et al., arXiv:2010.07168). So a metal's formation energy can be about 0.1 eV too high for each Sn atom, as our fit to measured intermetallics also finds, with a wide scatter. That changes its energy above the hull only where elemental Sn is a competing phase."], "values": {"plasma_frequency_eV": 2.78, "rms_fermi_velocity_1e5_m_per_s": 3.8, "resistivity_times_mean_free_path_1e-16_ohm_m2": 27.7, "lowest_plasma_frequency_eV": 2.7, "highest_plasma_frequency_eV": 2.82, "resistivity_times_mean_free_path_along_best_axis_1e-16_ohm_m2": 26.0, "resistivity_times_mean_free_path_along_worst_axis_1e-16_ohm_m2": 31.7}, "structure": {"cell": {"a": 7.586, "c": 9.855}, "sites": [["La", "2a", 0, 0, 0], ["Au", "8i", 0.2248, 0.2248, 0.3971], ["Sn", "4c", 0, 0.5, 0], ["Sn", "8i", 0.1417, 0.1417, 0.6668]], "relaxed_in": "r²SCAN", "starting_structure": "a calculated one from the Alexandria database"}, "ground_state": {"method": "r²SCAN", "program": "dft", "energy_above_hull_meV_per_atom": 85, "magnetic_order": "none"}, "notes_on_the_results": {"notes": ["The plasma frequency is 2.82 eV in the ab plane and 2.70 along c, with a root mean square of 2.78. On their own k-mesh, these sums have 0.53 states per eV and atom at the Fermi level.", "The resistivity times λ is 26.0 × 10⁻¹⁶ Ω m² in the ab plane and 31.7 along c, with a harmonic mean of 27.7."]}, "run_times": {"this_property": ["r²SCAN single point with band energies (11 atoms, 192 k-points, bands at 40 k-points): 58 s on 4 vCPUs (Intel Xeon).", "r²SCAN single point with band energies, 6 runs (11 atoms, 192 k-points): from 17 s (bands at 75 k-points) to 89 s (bands at 480 k-points) on 16 vCPUs (Intel Xeon), summing to 5.5 min.", "BoltzTraP2, band interpolation and Boltzmann transport, 4 runs (11 atoms): from 3 s (5 bands, 40 irreducible k-points) to 5 s (5 bands, 480 irreducible k-points) on 4 vCPUs (Intel Xeon), summing to 16 s.", "Together these used 94 vCPU-minutes."]}}